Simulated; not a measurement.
{"formula": "Zr3CSb", "space_group": "Cmcm", "property": "relaxed structure and formation energy", "method": {"name": "r²SCAN", "program": "dft", "known_error": "On compounds other than oxides and halides in our tests, it missed measured formation enthalpies by 0.06 eV per atom and volumes by 1.6% on average. Its competing phases and elements may have used one too. Put on one zero, their energies agreed within 0.13 meV per atom in nine of ten, but about one magnetic run in fifty ended in another state."}, "notes": ["A learned potential took the relaxation's first steps, and DFT finished it. No distortion of lower symmetry was looked for, except any that an order of spins or orbitals brings, so the crystal may be unstable against one.", "The values with spin–orbit coupling rest on a further run, with no atom moved. All the others leave it out.", "The hull is built from a list of measured and predicted phases of these elements, in the same method. Most of those were relaxed by a learned potential and then loosely by DFT, which in a few left the potential's cell as it was.", "In our tests the cohesive energies of 22 transition metals missed by 0.4 eV per atom on average, and a compound carries its elements' errors in proportion.", "The states at the Fermi level are averaged over about 0.1 eV.", "A label such as Zr1 counts that element's sites, in the structure's order.", "The formation energy is relative to ω-Zr (lower in r²SCAN than its usual form), graphite and rhombohedral Sb.", "Our list of phases has no other structure of this formula, so none was compared."], "values": {"formation_energy_eV_per_atom": -0.9, "energy_above_hull_meV_per_atom": 0, "cohesive_energy_eV_per_atom": 6.35, "band_gap_eV": 0.0, "states_at_fermi_level_per_eV_per_atom": 0.45, "unenhanced_sommerfeld_coefficient_mJ_per_K2_per_mol_of_atoms": 1.06, "density_g_per_cm3": 7.2, "volume_Å3_per_atom": 18.8, "magnetic_order": "none", "formation_energy_with_spin_orbit_eV_per_atom": -0.901, "band_gap_with_spin_orbit_eV": 0.0, "states_at_fermi_level_with_spin_orbit_per_eV_per_atom": 0.45, "dimensions_of_bonding": 3, "is_polar": false, "nearest_neighbours_Å": {"Zr–C": 2.32, "Zr–Sb": 2.93}, "neighbours": {"Zr1": "2 C at 2.32 Å (152° apart), 3 Sb (2 at 2.93 and 1 at 3.49 Å) and 10 Zr (4 at 3.26, 4 at 3.35 and 2 at 3.59 Å)", "Zr2": "2 C at 2.35 Å (100° apart), 3 Sb (2 at 2.96 and 1 at 3.04 Å) and 10 Zr at 3.02 to 3.65 Å", "C": "6 Zr (2 at 2.32 and 4 at 2.35 Å) [CZr₆ octahedron, angles 80 to 100°]", "Sb": "9 Zr (8 at 2.93 to 3.04 and 1 at 3.49 Å)"}, "shortest_distances_of_other_pairs_Å": {"Sb–Sb": 3.59}, "lowest_mixture_of_other_formulas": [{"formula": "Zr6C5", "space_group": "C2/m", "share_of_atoms": 0.44, "formation_energy_eV_per_atom": -0.975, "structure_is_from": "Alexandria"}, {"formula": "Zr2Sb", "space_group": "I4/mmm", "share_of_atoms": 0.39, "formation_energy_eV_per_atom": -0.745, "structure_is_from": "the Materials Project"}, {"formula": "Zr10Sb7", "space_group": "P-31m", "share_of_atoms": 0.17, "formation_energy_eV_per_atom": -0.831, "structure_is_from": "our own calculations"}], "energy_above_that_mixture_meV_per_atom": -39}, "structure": {"cell": {"a": 3.588, "b": 11.62, "c": 9.018}, "sites": [["Zr", "4c", 0, 0.0484, 0.25], ["Zr", "8f", 0, 0.3752, 0.0477], ["C", "4a", 0, 0, 0], ["Sb", "4c", 0, 0.7477, 0.25]], "relaxed_in": "r²SCAN", "before_relaxation": {"source": "a calculated one, made by putting other elements into a structure from the Materials Project or the Crystallography Open Database and relaxing it with the learned potential PET-OMat", "space_group": "Cmcm", "cell": {"a": 3.534, "b": 11.803, "c": 9.048}, "sites": [["Zr", "4c", 0, 0.043, 0.25], ["Zr", "8f", 0, 0.3755, 0.0457], ["C", "4a", 0, 0, 0], ["Sb", "4c", 0, 0.746, 0.25]]}}, "notes_on_the_results": {"notes": ["The relaxed crystal is itself among the listed phases, one from Alexandria.", "No lower state came from starting with parallel or opposed spins."]}, "run_times": {"relaxation_and_ground_state": ["The learned potential PET-MAD, first guess at the structure, which DFT may not use (10 atoms): 12 s on 4 vCPUs (AMD EPYC).", "r²SCAN single point, 8 runs (10 atoms): from 10 s (160 k-points, light settings) to 31 s (160 k-points, spin-polarised, light settings) on 4 vCPUs (AMD EPYC), summing to 3.0 min.", "r²SCAN single point, 3 runs (spin-polarised, light settings): from 8 s (10 atoms, 160 k-points) to 17 s (20 atoms, 80 k-points) on 16 vCPUs (AMD EPYC), summing to 39 s.", "r²SCAN relaxation (10 atoms, 192 k-points, 5 steps): 9 s on 16 vCPUs (AMD EPYC).", "r²SCAN single point with band energies (10 atoms, 288 k-points, bands at 209 k-points): 12 s on 16 vCPUs (AMD EPYC).", "r²SCAN single point with density of states (10 atoms, 96 k-points, 768-point k-mesh for the density of states): 8 s on 16 vCPUs (AMD EPYC).", "r²SCAN+SOC single point with density of states (10 atoms, 96 k-points, 768-point k-mesh for the density of states): 23 s on 16 vCPUs (AMD EPYC).", "Together these used 37 vCPU-minutes."]}}